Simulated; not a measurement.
{"formula": "YSbS3", "space_group": "P2_1/m", "property": "point defect", "of": {"defect": "Pm on Y's site"}, "method": {"name": "HSE06 supercell at one k-point, with the atoms held where r²SCAN+rVV10 left them after a search in PBEsol, and corrected for its size, with the 4f electrons of Pm held in the core, as many as Pm³⁺ has", "program": "VASP 6.6.1, with our DFT code for the band gap and the permittivities, and pydefect 0.10.1 for the correction", "known_error": "This sort of defect wasn't checked systematically, but donors' levels deeper than 0.1 eV were 0.3 eV from measured ones on average, and anion vacancies' 0.5 eV; any level at which the 4f shell of Pm gains or loses an electron is missing, and so is any charge that needs one."}, "notes": ["Charges from +2 to −2 were calculated, in a supercell of 50 atoms whose images lie 11.0 Å apart. There, at one mean-value k-point, away from Γ, VASP relaxed 16 defect structures with PBEsol, and then, with r²SCAN+rVV10, the best at each charge that the defect held. A relaxation stops, often at its first step in the second functional, once it is predicted to gain under 4 meV more in the first or 8 meV in the second, and that gain is counted. One that runs out of steps may have up to 50 meV left. The size correction (after Kumagai and Oba) uses a static permittivity of 14 to 41 by axis.", "The 4f electrons of Pm are held in the core, so any band edge, level or trapping that they would bring is left out.", "An electron that might trap itself beside it wasn't sought. Only the nearest neighbours are listed, so longer bonds may be left out.", "The remaining notes are on the crystal's structure and ground state.", "Without spin–orbit coupling, a narrow gap in r²SCAN+rVV10 of a compound of Sb, Te, Hg or Tl can be too wide as well as too narrow."], "caution": "The crystal's structure or ground state is in some doubt; see the notes after the results.", "structure": {"cell": {"a": 7.529, "b": 3.992, "c": 7.664, "beta": 94.54}, "sites": [["Y", "2e", 0.0853, 0.25, 0.241], ["Sb", "2e", 0.4096, 0.25, 0.8234], ["S", "2e", 0.1298, 0.25, 0.6258], ["S", "2e", 0.462, 0.25, 0.3345], ["S", "2e", 0.8115, 0.25, 0.9727]], "relaxed_in": "r²SCAN+rVV10", "starting_structure": "a calculated one from the Alexandria database"}, "values": {"host_band_gap_eV": 1.38, "stable_charges": [0], "transition_levels": []}, "ground_state": {"method": "r²SCAN+rVV10", "program": "our DFT code", "energy_above_hull_meV_per_atom": 32, "magnetic_order": "none"}, "notes_on_the_results": {"notes": ["VASP then ran HSE06 on one of the defect's structures and on the perfect cell, with the atoms held. Those are the states that were stable in r²SCAN or might become so, and the hybrid hasn't tested any other charge. The valence-band top is the perfect cell's highest level, moved by r²SCAN's step from its k-point to the true top, and the gap of 1.4 eV is HSE06's by our DFT code. These values leave out spin–orbit coupling, which narrows the ground state's gap by 0.02 eV.", "The defect is neutral at every Fermi level, with no level found in the gap. No positive state was found to be stable in the gap. No negative state was found to be stable in the gap.", "Counting from the valence-band top, the study from r²SCAN+rVV10's energies, in the same gap, has no level in the gap.", "At a charge of 0, it has 7 S at 2.80 to 2.93 Å, where Y had 7 S at 2.73 to 2.94 Å.", "The remaining notes are on the crystal's structure and ground state.", "The crystal's relaxation moved far from the starting structure.", "The crystal's strongest bonds, judged by their lengths, formed layers before its relaxation, and now form a three-dimensional network."]}, "run_times": {"this_property": ["Our DFT code, r²SCAN single point, 2 runs (10 atoms): 9 s (40 k-points) and 15 s (168 k-points) on 4 vCPUs (AMD EPYC).", "Our DFT code, r²SCAN single point with band energies (10 atoms, 40 k-points, bands at 93 k-points): 6 s on 16 vCPUs (AMD EPYC).", "Our DFT code, r²SCAN single point with band energies (10 atoms, 40 k-points, bands at 11 k-points): 7 s on 4 vCPUs (AMD EPYC).", "Our DFT code, HSE06 single point with band energies (10 atoms, 72 k-points, bands at 1 k-point): 77 s on 16 vCPUs (Intel Xeon).", "Our DFT code, r²SCAN single point with band energies (10 atoms, 96 k-points, bands at 4 k-points): 10 s on 4 vCPUs (Intel Xeon).", "Our DFT code, r²SCAN DFPT Γ-point phonons, permittivity and Born charges with their ground state (10 atoms, 90 k-points, further k-points of its own for the field's response): 66 s on 16 vCPUs (Intel Xeon).", "pydefect, finite-size charge corrections, 14 runs: 2 s each on 4 vCPUs (Intel Xeon), summing to 28 s.", "Its runs, timed or not, include those on the perfect crystal, and the semilocal search for the defect's structures."]}}